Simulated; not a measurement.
{"formula": "MgCdTe2", "space_group": "P3m1", "property": "point defect", "of": {"defect": "Li on Cd's site"}, "method": {"name": "HSE06 supercell at one k-point, with the atoms held where r²SCAN+rVV10 left them after a search in PBEsol, and corrected for its size", "program": "VASP 6.6.1, with our DFT code for the band gap and the permittivities, and pydefect 0.10.1 for the correction", "known_error": "Only two deep acceptors' levels were checked, which were 0.06 and 0.13 eV deeper than measured; it binds localised holes less deeply than our study in r²SCAN, by up to 2 eV in the widest gaps."}, "notes": ["Charges from +1 to −1 were calculated, in a supercell of 48 atoms whose images lie 11.8 Å apart. There, at one mean-value k-point, away from Γ, VASP relaxed ten defect structures with PBEsol, and then, with r²SCAN+rVV10, the best at each charge that the defect held. A relaxation stops, often at its first step in the second functional, once it is predicted to gain under 4 meV more in the first or 8 meV in the second, and that gain is counted. One that runs out of steps may have up to 50 meV left. The size correction (after Kumagai and Oba) uses a static permittivity of 8.5 to 8.7 by axis.", "This Li has no valence electron left to give once the defect's charge is −1, so at +1 the further holes are on the host's atoms. Only the nearest neighbours are listed, so longer bonds may be left out.", "The remaining notes are on the crystal's structure and ground state.", "The gap in r²SCAN+rVV10 is typically 20 to 30% too narrow, by our tests.", "With spin–orbit coupling a gap in r²SCAN+rVV10 is usually too narrow, so it needn't be nearer the real one than the gap without."], "caution": "Some of these results are doubtful; see the notes after them.", "structure": {"cell": {"a": 4.584, "c": 7.483}, "sites": [["Mg", "1a", 0, 0, 0], ["Cd", "1b", "1/3", "2/3", 0.4951], ["Te", "1a", 0, 0, 0.6266], ["Te", "1b", "1/3", "2/3", 0.1175]], "relaxed_in": "r²SCAN+rVV10", "starting_structure": "a calculated one from the Alexandria database"}, "values": {"host_band_gap_eV": 2.22, "stable_charges": [1, -1], "further_charges_may_be_stable": true, "transition_levels": [{"charges": "+1/-1", "above_valence_band_eV": 0.22, "below_conduction_band_eV": 2.0}]}, "ground_state": {"method": "r²SCAN+rVV10", "program": "our DFT code", "energy_above_hull_meV_per_atom": 4, "magnetic_order": "none"}, "notes_on_the_results": {"notes": ["VASP then ran HSE06 on three of the defect's structures and on the perfect cell, with the atoms held. Those are the states that were stable in r²SCAN or might become so, and the hybrid hasn't tested any other charge. The valence-band top is the perfect cell's highest level, moved by r²SCAN's step from its k-point to the true top, and the gap of 2.2 eV is HSE06's by our DFT code. These values leave out spin–orbit coupling, which narrows the ground state's gap by 0.25 eV.", "As the Fermi level rises through the gap, the defect's charge goes from +1 to −1. (+1/−1) lies 0.22 eV above the valence-band top and 2.00 eV below the conduction-band bottom. It takes more than one electron at once, but there the charge 0 lies 0.07 eV higher by a hydrogen-like estimate, so near that a negative U isn't shown.", "Counting from the valence-band top, the study from r²SCAN+rVV10's energies, in the same gap, has (0/−1) at 0.23 eV. That study's energy at a charge of 0 isn't plain r²SCAN's, whose self-interaction tends to spread a carrier. The trapped hole's energy is taken from its orbital, as calculated in the same structure without that carrier.", "At a charge of −1, it has 4 Te at 2.74 Å, where Cd had 4 Te at 2.82 Å. At a charge of +1, it has 4 Te at 2.62 to 2.79 Å, where Cd had 4 Te at 2.82 Å, and lies 0.6 Å off the site, and 2 Te atoms have moved 0.9 Å off their sites, and two Te have formed a bond of 2.84 Å.", "No starting structure put a second hole into the first one's distortion, so a state with two may lie lower than any here, which would deepen its level or add one.", "A charge of 0 came out stable in r²SCAN, and here its energy is only an estimate, so the level that skips it may be false.", "Another form of this crystal is 1 meV per atom lower, so this one may be unstable to a distortion that this supercell can't hold."]}, "run_times": {"this_property": ["Our DFT code, r²SCAN single point, 2 runs (4 atoms): 5 s (75 k-points) and 7 s (320 k-points) on 4 vCPUs (AMD EPYC).", "Our DFT code, r²SCAN single point with band energies, 3 runs (4 atoms): from 5 s (75 k-points, bands at 7 k-points) to 9 s (75 k-points, bands at 68 k-points) on 4 vCPUs (AMD EPYC), summing to 22 s.", "Our DFT code, HSE06 single point with band energies (4 atoms, 75 k-points, bands at 1 k-point): 17 s on 16 vCPUs (AMD EPYC).", "Our DFT code, r²SCAN DFPT Γ-point phonons, permittivity and Born charges with their ground state (4 atoms, 144 k-points, further k-points of its own for the field's response): 69 s on 4 vCPUs (AMD EPYC).", "pydefect, finite-size charge corrections, 17 runs: 2 to 3 s each on 4 vCPUs, summing to 40 s.", "Its runs, timed or not, include those on the perfect crystal, and the semilocal search for the defect's structures."]}}